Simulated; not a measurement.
{"material": "amorphous Si₇₆Sc₁₉Ti₅ oxide", "family": "silicate, aluminate and oxynitride glasses", "design": {"Al": 0, "Mg": 0, "Sr": 0, "La": 0, "Y": 0, "Sc": 19, "Ta": 0, "Ti": 5, "nitrogen": 0}, "nominal_atomic_percent": {"Si": 26.16, "Sc": 6.54, "Ti": 1.72, "O": 65.58}, "method": "A learned potential (a NEP fitted to r²SCAN) cooled 16 melts of about 399 atoms from 3978 K at 7 K/ps in LAMMPS. Anions were kept from pairing in the melts, and any percentage of N in the name is of the anions. The densities and neighbours are the potential's, at 300 K, over the 16 that stayed amorphous. The mean coordination counts the anions around a cation, which lie within 2.75 Å of Sc, 2.1 Å of Si and 2.55 Å of Ti. The neighbours are counted in the same way. The rest are means over small cells, which the potential quenched faster. r²SCAN in the DFT code relaxed the atoms without spin, in a cell whose volume the potential had set, and HSE06 was run on the result. A gap lies between a cell's highest filled and lowest empty levels at Γ, so tail and defect states count. The formation energy is from the elements' crystals and O₂ and N₂ molecules, with no correction. The quench is many orders of magnitude faster than any real melt's, and the glass has no hydrogen or pores, so a deposited film may be denser or lighter. This composition may crystallise or unmix when it is really melted.", "check_against_measurements": {"summary": "This method's density was compared with 56 measurements on bulk silicate, aluminate and oxynitride glasses, of which 23 were new after the potential's last refit. It was 4% low on average and 11% low at worst, in the only glass with Ta, and a change between two glasses was off by 3.7% (root mean square). Only one glass had Ti, and every one with nitrogen also had Mg, Sr, Sc, Y or La. The number density is the same quantity over the known mean mass, so it has the same errors. No deposited film was compared, and nor was any gap, formation energy or coordination number.", "properties": {"density": {"bar": "met", "least_change_taken_as_resolved": "8%"}, "number density": {"bar": "met", "least_change_taken_as_resolved": "8%"}}}, "density_g_per_cm3": {"mean": 2.403, "standard_error": 0.013}, "atoms_per_nm3": {"mean": 67.0, "standard_error": 0.371}, "mean_coordination": {"mean": 4.26, "standard_error": 0.008}, "formation_energy_ev_per_atom": {"mean": -3.031, "standard_error": 0.008}, "r2scan_gap_ev": {"mean": 3.824, "standard_error": 0.185}, "hse06_gap_ev": {"mean": 5.156, "standard_error": 0.193}, "each_glass_density_g_per_cm3": [2.305, 2.331, 2.412, 2.509, 2.44, 2.373, 2.384, 2.385, 2.348, 2.457, 2.368, 2.451, 2.384, 2.431, 2.444, 2.432], "neighbours": {"Sc": {"O": {"number": 5.272, "distance_angstrom": 2.138}}, "Si": {"O": {"number": 4.002, "distance_angstrom": 1.627}}, "Ti": {"O": {"number": 4.351, "distance_angstrom": 1.87}}}, "small_cells": {"asked": 6, "relaxed": 6, "with_hse06": 6, "whose_relaxation_ended_early": 0, "with_crystalline_order": 0}, "run_times": ["a learned potential's quench at 7 K/ps in LAMMPS, 4 melts to a run, 4 runs (398 to 401 atoms): 3,790 to 4,276 s each on 4 vCPUs (AMD EPYC).", "a learned potential's quench of 6 small cells in LAMMPS (81 atoms): 257 s on 4 vCPUs (AMD EPYC).", "r²SCAN relaxation, 6 runs (79 to 81 atoms): 36 to 146 s each on 16 vCPUs (AMD EPYC, Intel Xeon).", "r²SCAN single point, 6 runs (79 to 81 atoms): 6 to 16 s each on 16 vCPUs (AMD EPYC, Intel Xeon).", "HSE06 single point, 6 runs (79 to 81 atoms): 17 to 35 s each on 16 vCPUs (AMD EPYC, Intel Xeon)."]}